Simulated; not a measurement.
{"formula": "Zr6NiSn2", "space_group": "P-62m", "property": "electric field gradients and quadrupole couplings", "method": {"name": "r²SCAN", "program": "our DFT code", "known_error": "In our tests on 74 crystals, 83 quadrupole couplings of various elements lay typically 10% from the measured ones, and within 25% four times in five, though small ones can be far off."}, "notes": ["The gradients are for atoms at rest. Vzz is the tensor's principal value of largest size. A coupling is the size of eQVzz/h, for the isotope's tabulated quadrupole moment Q (Stone, IAEA, INDC(NDS)-0833, 2021). A site's number counts its element's sites in the structure's order.", "Spin–orbit coupling is left out, which can move the gradients at and beside Sn. In our tests it moved some heavy elements' by next to nothing, and Bi's in Bi₂Se₃ by over half.", "The gradient at Ni is less sure than the known error says. In our repeats of gradients over 0.3 × 10²¹ V/m² that passed our other checks, our DFT code's and VASP's sizes differed by over a quarter at 17 of 48 sites of Ni and 12 of 44 of Ir, against 4% of all others."], "caution": "Some of these results are doubtful; see the notes after them.", "structure": {"cell": {"a": 7.93, "c": 3.556}, "sites": [["Zr", "3f", 0.3984, 0, 0], ["Zr", "3g", 0.7573, 0, 0.5], ["Ni", "1a", 0, 0, 0], ["Sn", "2d", "1/3", "2/3", 0.5]], "relaxed_in": "r²SCAN", "starting_structure": "a calculated one from the Materials Project"}, "values": {"sites": {"Zr1": {"Vzz_1e21_V_per_m2": 5.55, "asymmetry": 0.73, "isotope": "91Zr", "quadrupole_coupling_size_MHz": 23.6, "highest_NQR_line_MHz": 6.54}, "Zr2": {"Vzz_1e21_V_per_m2": -2.63, "asymmetry": 0.17, "isotope": "91Zr", "quadrupole_coupling_size_MHz": 11.2, "highest_NQR_line_MHz": 3.34}, "Ni": {"Vzz_1e21_V_per_m2": 8.64, "asymmetry": 0.0, "Vzz_axis": "along c", "isotope": "61Ni", "quadrupole_coupling_size_MHz": 33.8, "highest_NQR_line_MHz": 16.9}, "Sn": {"Vzz_1e21_V_per_m2": 13.7, "asymmetry": 0.0}}}, "ground_state": {"method": "r²SCAN", "program": "our DFT code", "energy_above_hull_meV_per_atom": 0, "magnetic_order": "none"}, "notes_on_the_results": {"notes": ["By Löwdin's projections, Ni's d orbitals hold 8.74 electrons, and dxy + dx²−y² − (dxz + dyz)/2 − dz² is +0.08, with z along the axis of Vzz. These counts move charge from anions to cations, so they compare only between sites with like neighbours, and to about 0.03 electron. A positive imbalance makes Vzz more positive, but uneven p orbitals, which aren't counted, often outweigh it.", "At Zr1, Zr2 and Sn, a coarser mesh of k-points may change the gradient by up to a quarter, or by 0.04 × 10²¹ V/m² where it is small."]}, "run_times": {"this_property": ["Our DFT code, r²SCAN single point with electric field gradients (9 atoms, 2,783 k-points): 21 s on 16 vCPUs (AMD EPYC).", "Our DFT code, r²SCAN single point with electric field gradients (9 atoms, 1,152 k-points): 45 s on 4 vCPUs (AMD EPYC).", "Our DFT code, r²SCAN single point (9 atoms, 686 k-points): 35 s on 4 vCPUs (AMD EPYC).", "Together these used 11 vCPU-minutes."]}}